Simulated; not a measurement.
{"formula": "Ba2YSbO6", "space_group": "Fm-3m", "property": "electric field gradients and quadrupole couplings", "method": {"name": "r²SCAN", "program": "dft", "known_error": "In our tests on 74 crystals, 83 quadrupole couplings of various elements lay typically 10% from the measured ones, and within 25% four times in five, though small ones can be far off."}, "notes": ["The gradients are for atoms at rest. Vzz is the tensor's principal value of largest size. A coupling is the size of eQVzz/h, for the isotope's tabulated quadrupole moment Q (Stone, IAEA, INDC(NDS)-0833, 2021).", "Spin–orbit coupling is left out, which can move the gradients at and beside Sb. In our tests it moved some heavy elements' by next to nothing, and Bi's in Bi₂Se₃ by over half.", "The remaining notes are on the crystal's structure and ground state.", "The gap in r²SCAN is typically 20 to 30% too narrow, by our tests."], "values": {"sites": {"Ba": {"Vzz_1e21_V_per_m2": 0.0}, "Y": {"Vzz_1e21_V_per_m2": 0.0}, "Sb": {"Vzz_1e21_V_per_m2": 0.0}, "O": {"Vzz_1e21_V_per_m2": 6.53, "asymmetry": 0.0, "Vzz_axis": "along ⟨100⟩ (along its bonds to Sb and Y)", "isotope": "17O", "quadrupole_coupling_size_MHz": 4.04, "highest_NQR_line_MHz": 1.21}}}, "structure": {"cell": {"a": 8.434}, "sites": [["Ba", "8c", 0.25, 0.25, 0.25], ["Y", "4a", 0, 0, 0], ["Sb", "4b", 0.5, 0.5, 0.5], ["O", "24e", 0.2639, 0, 0]], "relaxed_in": "r²SCAN", "starting_structure": "a calculated one from the Materials Project"}, "ground_state": {"method": "r²SCAN", "program": "dft", "energy_above_hull_meV_per_atom": 0, "magnetic_order": "none"}, "notes_on_the_results": {"notes": ["Among the atoms of O, Vzz lies along 3 different directions.", "By Löwdin's projections, O's p orbital along the axis of Vzz holds 1.56 electrons, and the two across it 1.75 each on average. These counts move charge from anions to cations, so they compare only between sites with like neighbours, and to about 0.03 electron. In our tests an imbalance of under 0.2 electron followed the gradient poorly.", "The remaining notes are on the crystal's structure and ground state.", "The crystal's relaxation began in space group Pn-3 with 40 atoms in the primitive cell, and ended within 0.03 Å of the higher symmetry of space group Fm-3m."]}, "run_times": {"this_property": ["r²SCAN single point with electric field gradients (10 atoms, 7×7×7 k-mesh): 6 s on 4 vCPUs (AMD EPYC).", "r²SCAN single point (10 atoms, 7×7×7 k-mesh): 7 s on 4 vCPUs (AMD EPYC).", "Together these used 52 vCPU-seconds."]}}